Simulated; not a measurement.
{"material": "amorphous Si₆₄Al₃₆ oxide", "family": "silicate glasses and oxynitrides", "design": {"base": "Al", "second": "Si", "second_percent": 64, "third": null, "third_percent": 0, "fourth": null, "fourth_percent": 0, "nitrogen": 0}, "nominal_atomic_percent": {"Al": 12.77, "O": 64.54, "Si": 22.7}, "method": "The learned potential PET-MAD-S 1.6 cooled 6 melts of about 100 atoms (starting temperature 4000 to 4400 K) at 88 to 96 K/ps, with its pressure corrected to DFT's, to 45% of their starting temperature, and then to 300 K in a few ps. r²SCAN+rVV10 then relaxed each glass's atoms and volume at 0 K. Springs kept the hot anions from pairing. So fast a quench leaves more disorder than a real glass has, and the composition may really crystallise or unmix. VASP then calculated the cells in r²SCAN+rVV10 at one k-point, without spin. A cell counts as relaxed if no force is over 0.15 eV/Å. A learned potential proposes how the ions follow a strain or a field, and directions in which it slides are pinned. That can leave one cell's modulus a fifth too high. The moduli are Voigt's averages, an upper bound. Neighbours are counted within 1.32 times the cation's usual distance to its three nearest anions, and their means are over the cations. The mean bond length averages each kind of bond's median. The formation energy is from the elements' crystals and molecules, whose runs had their own cutoff and k-meshes, with no correction. The electrons' responses are plain r²SCAN's. The spectrum is of independent electrons on a finer mesh, with the empty bands raised by HSE06's shift. Tauc's line is fitted where α is 30,000 to 200,000 per cm, and no gap is given where it ends well below the cells' lowest transitions. The index is at 633 nm, from ε∞ in a finite field, with that spectrum's dispersion.", "check_against_measurements": {"summary": "Against measurements on dense films and bulk glasses of oxides and oxynitrides, this method's mean error, and its root-mean-square error in a change, were: density 1% low and 5% (45 cases); Young's modulus 18% low and 21% (29 cases); index 1% high and 3% (34 cases); dielectric constant κ 3% low and 37% (76 cases); Tauc gap 13% low and 23% (31 cases, and 1 with no value). Over amorphous materials of all sorts, they were 1% high and 2% for 50 bond lengths, and 1% high and 13% for 53 coordination numbers. No formation energy or thermal conductivity was compared.", "properties": {"density": {"bar": "met", "least_change_taken_as_resolved": "12%"}, "Young's modulus": {"bar": "missed, with an error in a change of 21% (23% among films), against a bar of 11% and 64% for predicting no change", "least_change_taken_as_resolved": "26%"}, "refractive index": {"bar": "missed, with an error in a change of 4.1% among films, against a bar of 3.5% and 19% for predicting no change", "least_change_taken_as_resolved": "7%"}, "dielectric constant κ": {"bar": "missed, with an error in a change of 37% (45% among films), against a bar of 15% and 90% for predicting no change", "least_change_taken_as_resolved": "57%"}, "Tauc gap": {"bar": "missed, with an error in a change of 23%, against a bar of 9% and 39% for predicting no change", "least_change_taken_as_resolved": "26%"}, "mean bond length": {"bar": "missed, with an error in a change of 2.7% among films, against a bar of 2% and 22% for predicting no change", "least_change_taken_as_resolved": "4%"}, "mean coordination number": {"bar": "missed, with an error in a change of 13% (15% among films), against a bar of 10% and 69% for predicting no change", "least_change_taken_as_resolved": "17%"}}}, "density_g_per_cm3": {"mean": 2.393, "standard_error": 0.029, "cells": 6}, "youngs_modulus_gpa": {"mean": 79.602, "standard_error": 2.947, "cells": 6}, "refractive_index": {"mean": 1.515, "standard_error": 0.006, "cells": 4}, "static_dielectric_constant": {"mean": 4.95, "standard_error": 0.076, "cells": 4}, "tauc_gap_ev": {"mean": 6.504, "standard_error": 0.085, "cells": 4}, "mean_coordination": {"mean": 4.047, "standard_error": 0.027, "cells": 6}, "mean_bond_length_angstrom": {"mean": 1.673, "standard_error": 0.004, "cells": 6}, "formation_energy_ev_per_atom": {"mean": -3.0, "standard_error": 0.009, "cells": 6}, "reuss_lower_bound_on_youngs_modulus_gpa": 70.402, "neighbours": {"Al": {"O": {"number": 4.105, "median_distance_angstrom": 1.769}}, "O": {"Al": {"number": 0.808, "median_distance_angstrom": 1.769}, "Si": {"number": 1.415, "median_distance_angstrom": 1.619}}, "Si": {"O": {"number": 4.015, "median_distance_angstrom": 1.619}}}, "spectrum": {"note": "Near and below the gap it includes the defect states that so fast a quench leaves.", "photon_energy_ev": [5.5, 6.0, 6.5, 7.0, 7.5, 8.0, 8.5, 9.0, 9.5], "epsilon_2": [0.001, 0.005, 0.023, 0.059, 0.131, 0.28, 0.421, 0.606, 0.812]}, "notes_on_the_results": {"remarks": ["HSE06's highest filled and lowest empty levels at Γ, which may be a defect's, lie 5.89, 6.00, 6.12, 5.26 eV apart in the cells. It puts the six levels on each side of the gap 1.14 eV further apart, on average, than r²SCAN does.", "Tauc's line is fitted to the cells' mean r²SCAN spectrum of independent electrons, raised by that much, where α is 30,000 to 200,000 cm⁻¹. α first reaches 10,000 cm⁻¹ at 6.90 eV and 100,000 cm⁻¹ at 8.45 eV.", "The cells' own indices are 1.516, 1.507, 1.506, 1.530, and those cells' mean density is 2.411 g/cm³."]}, "run_times": ["melt and quench on the learned potential PET-MAD-S 1.6 (with VASP's single points, to correct its pressure), 4 runs (96 to 104 atoms): 6,552 to 7,646 s each on 4 vCPUs (AMD EPYC).", "r²SCAN+rVV10 relaxation in VASP, 6 runs (96 to 104 atoms): 175 to 389 s each on 16 vCPUs (AMD EPYC, Intel Xeon).", "r²SCAN response to a field in VASP, 4 runs (96 to 104 atoms): 804 to 1,397 s each on 16 vCPUs (AMD EPYC, Intel Xeon).", "r²SCAN response to a field in VASP (again, by damped steps, as the Born charges had missed their sum rule), 3 runs (96 to 104 atoms): 1,145 to 2,626 s each on 16 vCPUs (AMD EPYC).", "r²SCAN+rVV10 force constants in VASP, 4 runs (96 to 104 atoms): 423 to 732 s each on 16 vCPUs (AMD EPYC, Intel Xeon).", "r²SCAN+rVV10 elastic constants in VASP, 6 runs (96 to 104 atoms): 600 to 1,135 s each on 16 vCPUs (AMD EPYC, Intel Xeon).", "HSE06 levels in VASP, 4 runs (96 to 104 atoms): 95 to 136 s each on 16 vCPUs (AMD EPYC).", "r²SCAN optical spectrum in VASP, 4 runs (96 to 104 atoms): 308 to 836 s each on 16 vCPUs (AMD EPYC).", "melt and quench on the learned potential PET-MAD-S 1.6, 2 runs (99 atoms): 3,842 to 4,016 s each on 4 vCPUs (AMD EPYC, Intel Xeon)."]}